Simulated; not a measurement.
{"series": "Loss of H from MH2I as a radical, in the gas", "what_changes": "the central atom, M", "about": "These values are gathered from the members' own records, and the series may have further members that aren't given here. A pair of members is compared in the methods that have both. The methods disagree on it if two put it in opposite orders, each by more than any stated margin, and it's otherwise too close to tell if one is within that margin. Signs are counted likewise. A percentage is null where the mean size is within the margin. Agreement between methods doesn't show that they're right.", "quantities": [{"quantity": "the reaction's enthalpy at 298 K, in kJ/mol", "methods_and_checks": ["Single points, in Gaussian bases, on PBE0-D3(BJ) structures, with shared vibrational and spin–orbit terms. CCSD(T) is in a triple-zeta basis, with MP2's correction to quadruple zeta. A member may never have been made. The check that follows covers only the members that are marked as within it. On 36 measured main-group bond enthalpies (nearly all to H, halogens or alkyls, and none of them to Ga or In), ωB97M-V is off by a mean of 10 kJ/mol (3.1%), and passes the marks that were set beforehand."], "members": [{"member": "BH2I", "ωB97M-V": 439.0, "PBE0-D3(BJ)": 416.4, "r²SCAN-D4": 411.6, "ωB97M(2)": 435.5, "CCSD(T)": 431.7}, {"member": "AlH2I", "ωB97M-V": 349.2, "PBE0-D3(BJ)": 323.6, "r²SCAN-D4": 326.8, "ωB97M(2)": 346.5, "CCSD(T)": 346.2}, {"member": "GaH2I", "ωB97M-V": 320.6, "PBE0-D3(BJ)": 306.7, "r²SCAN-D4": 309.3, "ωB97M(2)": 324.0, "CCSD(T)": 326.1}, {"member": "InH2I", "ωB97M-V": 288.9, "PBE0-D3(BJ)": 271.7, "r²SCAN-D4": 272.1, "ωB97M(2)": 287.0, "CCSD(T)": 285.8}, {"member": "NH2I", "ωB97M-V": 400.3, "PBE0-D3(BJ)": 382.6, "r²SCAN-D4": 373.9, "ωB97M(2)": 399.1, "CCSD(T)": 396.4}], "agreement": {"margin": 4.0, "all methods": {"on_each_member's_sign": {"agree": 5, "disagree": 0}, "on_each_pair's_order": {"agree": 10, "disagree": 0}}, "PBE0-D3(BJ) against ωB97M-V": {"on_each_member's_sign": {"agree": 5, "disagree": 0}, "on_each_pair's_order": {"agree": 10, "disagree": 0}, "mean_difference": -19.4, "mean_absolute_difference_as_percent_of_the_mean_size": 5.4, "mean_absolute_difference_in_changes_between_members_as_percent_of_their_mean_size": 7.6}, "r²SCAN-D4 against ωB97M-V": {"on_each_member's_sign": {"agree": 5, "disagree": 0}, "on_each_pair's_order": {"agree": 10, "disagree": 0}, "mean_difference": -20.9, "mean_absolute_difference_as_percent_of_the_mean_size": 5.8, "mean_absolute_difference_in_changes_between_members_as_percent_of_their_mean_size": 11.0}, "ωB97M(2) against ωB97M-V": {"on_each_member's_sign": {"agree": 5, "disagree": 0}, "on_each_pair's_order": {"agree": 10, "disagree": 0}, "mean_difference": -1.18, "mean_absolute_difference_as_percent_of_the_mean_size": 0.7, "mean_absolute_difference_in_changes_between_members_as_percent_of_their_mean_size": 4.0}, "CCSD(T) against ωB97M-V": {"on_each_member's_sign": {"agree": 5, "disagree": 0}, "on_each_pair's_order": {"agree": 10, "disagree": 0}, "mean_difference": -2.36, "mean_absolute_difference_as_percent_of_the_mean_size": 1.3, "mean_absolute_difference_in_changes_between_members_as_percent_of_their_mean_size": 7.0}}}, {"quantity": "the length of the bond that breaks, in Å", "methods_and_checks": ["Relaxed in PBE0-D3(BJ), in the DFT code. On 33 measured gas-phase bond lengths, PBE0-D3(BJ) is off by a mean of 0.009 Å (0.5%), and passes the marks that were set beforehand."], "members": [{"member": "BH2I", "PBE0-D3(BJ)": 1.187}, {"member": "AlH2I", "PBE0-D3(BJ)": 1.575}, {"member": "GaH2I", "PBE0-D3(BJ)": 1.543}, {"member": "InH2I", "PBE0-D3(BJ)": 1.71}, {"member": "NH2I", "PBE0-D3(BJ)": 1.016}]}]}